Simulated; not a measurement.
{"formula": "SrNb4O11", "space_group": "P6_322", "property": "electric field gradients and quadrupole couplings", "method": {"name": "r²SCAN", "program": "dft", "known_error": "In our tests on 74 crystals, 83 quadrupole couplings of various elements lay typically 10% from the measured ones, and within 25% four times in five, though small ones can be far off."}, "notes": ["The gradients are for atoms at rest. Vzz is the tensor's principal value of largest size. A coupling is the size of eQVzz/h, for the isotope's tabulated quadrupole moment Q (Stone, IAEA, INDC(NDS)-0833, 2021). A site's number counts its element's sites in the structure's order.", "The remaining notes are on the crystal's structure and ground state.", "In a wide-gap oxide of Ti, V, Nb, Ta, Mo or W, the gap in r²SCAN is typically 0 to 15% below the measured edge of absorption, by our tests."], "structure": {"cell": {"a": 6.28, "c": 12.35}, "sites": [["Sr", "2c", "1/3", "2/3", 0.25], ["Nb", "2d", "1/3", "2/3", 0.75], ["Nb", "6g", 0.6446, 0, 0], ["O", "4f", "1/3", "2/3", 0.0346], ["O", "6g", 0.2425, 0, 0], ["O", "12i", 0.0626, 0.4367, 0.6538]], "relaxed_in": "r²SCAN", "starting_structure": "a guess, made by putting other elements into another crystal's structure, and relaxing or resizing it with learned potentials"}, "values": {"sites": {"Sr": {"Vzz_1e21_V_per_m2": -1.76, "asymmetry": 0.0, "isotope": "87Sr", "quadrupole_coupling_size_MHz": 13.0, "highest_NQR_line_MHz": 2.16}, "Nb1": {"Vzz_1e21_V_per_m2": -5.62, "asymmetry": 0.0, "Vzz_axis": "along c", "isotope": "93Nb", "quadrupole_coupling_size_MHz": 43.5, "highest_NQR_line_MHz": 7.25}, "Nb2": {"Vzz_1e21_V_per_m2": 12.0, "asymmetry": 0.69, "Vzz_axis": "at right angles to c", "isotope": "93Nb", "quadrupole_coupling_size_MHz": 92.7, "highest_NQR_line_MHz": 14.8}, "O1": {"Vzz_1e21_V_per_m2": -2.56, "asymmetry": 0.0, "isotope": "17O", "quadrupole_coupling_size_MHz": 1.59, "highest_NQR_line_MHz": 0.476}, "O2": {"Vzz_1e21_V_per_m2": 2.8, "asymmetry": 0.14, "isotope": "17O", "quadrupole_coupling_size_MHz": 1.73, "highest_NQR_line_MHz": 0.518}, "O3": {"Vzz_1e21_V_per_m2": -2.61, "asymmetry": 0.42, "isotope": "17O", "quadrupole_coupling_size_MHz": 1.62, "highest_NQR_line_MHz": 0.469}}}, "ground_state": {"method": "r²SCAN", "program": "dft", "energy_above_hull_meV_per_atom": 0, "magnetic_order": "none"}, "notes_on_the_results": {"notes": ["By Löwdin's projections, Nb1's d orbitals hold 2.96 electrons, and dxy + dx²−y² − (dxz + dyz)/2 − dz² is 0.00, with z along the axis of Vzz; Nb2's d orbitals hold 2.97 electrons, and dxy + dx²−y² − (dxz + dyz)/2 − dz² is +0.04, with z along the axis of Vzz. These counts move charge from anions to cations, so they compare only between sites with like neighbours, and to about 0.03 electron. A positive imbalance makes Vzz more positive, but uneven p orbitals, which aren't counted, often outweigh it."]}, "run_times": {"this_property": ["r²SCAN single point with electric field gradients (32 atoms, 108 k-points): 17 s on 4 vCPUs (AMD EPYC).", "r²SCAN single point (32 atoms, 108 k-points): 24 s on 4 vCPUs (AMD EPYC).", "Together these used 2.7 vCPU-minutes."]}}